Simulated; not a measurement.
{"formula": "KBaB5O9", "space_group": "P2_1/c", "property": "relaxed structure and ground state", "method": {"name": "rVV10", "program": "VASP 6.6.1", "in_general": "The crystal is relaxed with density functional theory in VASP, a plane-wave PAW code, using rVV10, a nonlocal van der Waals functional, with spin. DFT starts from a learned potential's guess (PET-MAD or PET-OMat) where that lies near the starting structure, and from the starting structure too where the guess goes far. A few collinear magnetic orders are tried wherever a moment survives, and the relaxation keeps the starting symmetry unless such an order lowers it. All this is at 0 K, for perfectly ordered crystals, without zero-point energy, spin–orbit coupling or a Hubbard U. VASP gives the energies, forces and stresses, and our own optimiser moves the atoms and the cell, with the stress corrected for the finite cutoff."}, "values": {"volume_Å3_per_atom": 12.44, "density_g_per_cm3": 3.12, "formation_energy_eV_per_atom": -2.672, "band_gap_eV": 4.8, "least_direct_gap_eV": 4.8, "magnetic_order": "none"}, "structure": {"cell": {"a": 6.731, "b": 14.524, "c": 8.424, "beta": 104.76}, "sites": [["K", "4e", 0.0359, 0.0862, 0.3459], ["Ba", "4e", 0.4056, 0.7268, 0.4353], ["B", "4e", 0.0485, 0.15, 0.8706], ["B", "4e", 0.0872, 0.2449, 0.6283], ["B", "4e", 0.2949, 0.5585, 0.723], ["B", "4e", 0.3331, 0.1137, 0.7354], ["B", "4e", 0.4183, 0.5495, 0.1691], ["O", "4e", 0.0117, 0.1812, 0.0291], ["O", "4e", 0.0137, 0.7284, 0.7508], ["O", "4e", 0.0885, 0.5701, 0.6874], ["O", "4e", 0.2482, 0.1901, 0.611], ["O", "4e", 0.2628, 0.1262, 0.8831], ["O", "4e", 0.2813, 0.0246, 0.6531], ["O", "4e", 0.3571, 0.6369, 0.1374], ["O", "4e", 0.3696, 0.0293, 0.2713], ["O", "4e", 0.434, 0.629, 0.719]], "relaxed_in": "rVV10", "starting_structure": "a measured one from the Crystallography Open Database", "before_relaxation": {"space_group": "P2_1/c", "cell": {"a": 6.668, "b": 14.511, "c": 8.419, "beta": 105.09}, "sites": [["K", "4e", 0.0321, 0.0855, 0.3367], ["Ba", "4e", 0.4094, 0.7298, 0.4426], ["B", "4e", 0.044, 0.1542, 0.8642], ["B", "4e", 0.084, 0.2439, 0.6209], ["B", "4e", 0.295, 0.5611, 0.7278], ["B", "4e", 0.335, 0.1143, 0.7321], ["B", "4e", 0.42, 0.5474, 0.1748], ["O", "4e", 0.0111, 0.1848, 0.0195], ["O", "4e", 0.0153, 0.7304, 0.7581], ["O", "4e", 0.0897, 0.5746, 0.6933], ["O", "4e", 0.2464, 0.1877, 0.6057], ["O", "4e", 0.2609, 0.1304, 0.878], ["O", "4e", 0.2828, 0.0259, 0.6571], ["O", "4e", 0.362, 0.6354, 0.1487], ["O", "4e", 0.3672, 0.0254, 0.271], ["O", "4e", 0.4356, 0.6317, 0.7207]]}}, "measured": ["Measured at an unlisted temperature: a = 6.668 Å, b = 14.511 Å, c = 8.419 Å and β = 105.09° (Mutailipu et al., Inorganic Chemistry, 2016; COD 4348978). The relaxed volume is 1.2% larger. In the measured cell, the relaxed fractional coordinates put every atom within 0.10 Å of its measured place."], "notes_on_the_results": {"notes": ["Relaxed KBaB₅O₉: space group P2_1/c, 64 atoms in the primitive cell, 12.44 Å³ per atom, 3.12 g/cm³", "Neighbours: K has 8 O at 2.62 to 2.97 Å. Ba has 8 O at 2.68 to 2.97 Å [distorted BaO₈ hexagonal bipyramid]. B1 and B4 have 4 O at 1.45 to 1.53 Å. B2, B3 and B5 have 3 O at 1.34 to 1.42 Å. O1, O2 and O4 have 2 B at 1.38 to 1.53 Å (121 to 131° apart), 1 K at 2.77 to 2.97 Å and 1 Ba at 2.74 to 2.97 Å. O3 and O8 have 2 B at 1.36 to 1.49 Å (123 to 133° apart) and 1 K at 2.62 to 2.70 Å. O5 has 2 B at 1.45 and 1.46 Å (120° apart) and 1 Ba at 2.78 Å. O6 has 2 B at 1.40 and 1.47 Å (124° apart) and 2 K at 2.68 and 2.84 Å. O7 has 1 B at 1.34 Å, 2 Ba at 2.68 and 2.77 Å and 1 K at 2.78 Å. O9 has 2 B at 1.39 and 1.53 Å (123° apart) and 2 Ba at 2.74 and 2.82 Å. The shortest K–B distance is 3.07 Å, Ba–B 3.25 Å, K–K 3.73 Å and K–Ba 3.88 Å.", "Formation energy: −2.672 eV per atom, from bcc K (space group Im-3m), bcc Ba (space group Im-3m), α-rhombohedral B (space group R-3m) and O₂ molecules.", "Magnetism: no moments survive from a start with parallel spins.", "Band gap (rVV10): 4.80 eV, direct, at Γ. The valence bands are as high at a point near k = (0.17, 0, 0.17), to within 0.01 eV. Here k is in the reciprocal axes of the conventional cell."]}, "run_times": {"this_calculation": ["The learned potential PET-MAD, first guess at the structure, which DFT may not use (64 atoms): 30 s on 4 vCPUs (AMD EPYC).", "VASP, rVV10 single point, 2 runs (64 atoms): 8.9 min (8 k-points, spin-polarised, light settings) and 10 min (24 k-points) on 32 vCPUs (AMD EPYC).", "The learned potential PET-OMat, finite-difference Hessian to precondition DFT's relaxation (64 atoms): 29 s on 4 vCPUs (AMD EPYC).", "VASP, rVV10 relaxation (64 atoms, 8 k-points, 5 steps): 15 min on 32 vCPUs (AMD EPYC).", "VASP, rVV10 single point with band energies (64 atoms, 12 k-points, bands at 62 k-points): 30 min on 32 vCPUs (AMD EPYC).", "Together these used 35 vCPU-hours."]}}